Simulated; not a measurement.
{"formula": "MgVSi2O6", "space_group": "C2/c", "property": "magnetocrystalline anisotropy and orbital moments", "method": {"name": "r²SCAN with spin–orbit coupling, in the projected form, by second variation", "program": "dft", "known_error": "On insulators with first-row d³ or high-spin d⁵ ions in our tests, it missed the measured anisotropy by up to 0.35 meV per magnetic atom. On eight of those in the DFT code, second variation missed by up to 0.13 meV, which was half of that crystal's measured value, and gave the wrong sign for one with a tiny anisotropy. r²SCAN has no unique form for spins that can tilt. On 60 random magnets with small cells, in the DFT code but with older PAW data and coarser k-meshes, the spin–orbit part in its multicollinear form, which we trust less, differed from the projected form's by a median of 21%, and had the other sign for 6. In the projected form, second variation came within 10% of self-consistent runs for 56 of the 58 of those that had both."}, "notes": ["Spin–orbit coupling is added to the collinear state by second variation. In r²SCAN the spin moments within atomic spheres are V ±2.19 μB. This calculation leaves out the U, so its moments and gap differ from the ground state's. Without spin–orbit coupling, and on a rough k-mesh, the gap is about 1.7 eV.", "The anisotropy is for 0 K, and includes the dipolar energy. We haven't tested the orbital moments against measurements.", "The remaining notes are on the crystal's structure and ground state.", "In our tests on oxides, the gap in r²SCAN with a U missed measured ones by 0.5 eV on average, and was about as often too wide as too narrow.", "r²SCAN+U can choose the wrong magnetic order, or give one to a crystal that really has none."], "caution": "Some of these results are doubtful; see the notes after them.", "values": {"anisotropy_constant_MJ_per_m3": 0.036, "anisotropy_energy_meV_per_magnetic_atom": 0.025, "easy_axis": "[1 0 0.63]", "hard_axis": "[0.02 0 1]", "direction_is_clear_of_the_known_error": false, "orbital_moments_μB": {"spins along [1 0 0.63]": {"V": -0.025}, "spins along b": {"V": -0.024}}}, "structure": {"cell": {"a": 10.124, "b": 8.864, "c": 5.326, "beta": 111.87}, "sites": [["Mg", "4e", 0, 0.237, 0.25], ["V", "4e", 0, 0.5902, 0.25], ["Si", "8f", 0.2056, 0.0898, 0.697], ["O", "8f", 0.1184, 0.2431, 0.6509], ["O", "8f", 0.1226, 0.4018, 0.1743], ["O", "8f", 0.1524, 0.0297, 0.3779]], "relaxed_in": "r²SCAN+U (U = 1 eV on V)", "starting_structure": "a calculated one from the Alexandria database"}, "ground_state": {"method": "r²SCAN+U", "program": "dft", "energy_above_hull_meV_per_atom": 21, "magnetic_order": "antiferromagnetic"}, "notes_on_the_results": {"notes": ["In the calculated order, spins are opposed in all of the V–V pairs at 3.11 Å. The real crystal's pattern can be another.", "The easiest direction comes out as [1 0 0.63]. Spins along b cost 0.0249 meV per magnetic atom more, and along [0.02 0 1], the hardest, 0.0267. The barrier between the first two is K = 0.0360 MJ/m³, to within about 0.0002 from the k-points and their smearing. K is less than semilocal functionals usually miss by in an insulator, so which direction is easier isn't settled.", "In meV per magnetic atom, the energy along b less that along [1 0 0.63] is made of +0.0166 from spin–orbit coupling in second variation and +0.0083 from the dipolar fields between the atoms (without a sample's shape). Half the change in each element's spin–orbit energy is Mg +0.0000, V +0.0169, Si −0.0001, O −0.0001. That splits what two elements cause together equally between them, and would add up to the first part if second order were exact.", "Orbital moments are means over a site's atoms, projected on orthogonalised (Löwdin) atomic orbitals, in second variation, and positive where parallel to the atom's spin.", "The dipolar part is summed over the spin density of the run without spin–orbit coupling. It leaves out each atom's field on itself, taking an atom to be all the points that lie nearest to it. With touching spheres as the atoms, it would be +0.0123 meV per magnetic atom, in place of +0.0083.", "In its projected form, r²SCAN sees the spin density only along the direction that is being tested, so a tilt of the spins away from that direction has no exchange field.", "The finest k-mesh has 360 points, with a smearing of 0.05 eV. The directions are compared by their free energies at that smearing. The PAW data and the cutoff, of 594 eV, are the defaults of the DFT code."]}, "run_times": {"this_property": ["r²SCAN single point (20 atoms, 45 k-points, spin-polarised): 30 s on 4 vCPUs (Intel Xeon).", "NumPy and SciPy, dipolar sum over the spin density: 12 s on 4 vCPUs (Intel Xeon).", "r²SCAN single point with force-theorem magnetic anisotropy, continued from the converged state (20 atoms, 45 k-points, 360-point k-mesh for the non-self-consistent bands, spin-polarised): 3.6 min on 4 vCPUs (Intel Xeon).", "Together these used 17 vCPU-minutes."]}}